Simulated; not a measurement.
{"formula": "FeGaO3", "space_group": "Pna2_1", "property": "refractive index and optical absorption", "method": {"name": "r²SCAN+U by independent particles, moved to HSE06's gap, without excitons, local fields, phonons or spin–orbit coupling", "program": "dft", "known_error": "We have no test on magnets, and in our tests on 54 other crystals with direct gaps over 1.2 eV, it missed the refractive index measured below the gap by 3% on average."}, "notes": ["In a magnet one shift for all transitions is crude, and those within an ion's own shell, which colour many such crystals, are missing.", "The onsets share the error of HSE06's gap. In our tests on 44 magnetic insulators of 3d metals, HSE06 missed the measured gap, mostly an edge of absorption, by 0.7 eV on average, and was usually too wide.", "The remaining notes are on the crystal's structure and ground state.", "In our tests on oxides, the gap in r²SCAN with a U missed measured ones by 0.5 eV on average, and was about as often too wide as too narrow.", "r²SCAN+U can choose the wrong magnetic order, or give one to a crystal that really has none."], "values": {"refractive_index_at_long_wavelengths": 2.08, "electronic_permittivity": 4.32, "refractive_index_at_589_nm": 2.15, "refractive_index_at_589_nm_by_polarisation": {"along a": 2.19, "along b": 2.14, "along c": 2.13}, "birefringence_at_long_wavelengths": 0.05, "birefringence_at_589_nm": 0.056, "abbe_number": 19, "onset_of_direct_absorption_at_1_per_μm_eV": 3.94, "onset_above_band_gap_eV": 0.29, "onset_of_direct_absorption_at_10_per_μm_eV": 4.08, "direct_absorption_at_589_nm_per_μm": 0, "efficiency_of_an_ideal_solar_cell_0.5_μm_thick_by_direct_absorption_percent": 0.1}, "structure": {"cell": {"a": 5.088, "b": 8.731, "c": 9.418}, "sites": [["Fe", "4a", 0.1717, 0.0318, 0], ["Fe", "4a", 0.1859, 0.3476, 0.2134], ["Ga", "4a", 0.1733, 0.3472, 0.7957], ["Ga", "4a", 0.1835, 0.6612, 0.9887], ["O", "4a", 0.0124, 0.1693, 0.8563], ["O", "4a", 0.0143, 0.4885, 0.3647], ["O", "4a", 0.0184, 0.8219, 0.872], ["O", "4a", 0.1544, 0.3376, 0.5986], ["O", "4a", 0.159, 0.6685, 0.6239], ["O", "4a", 0.1591, 0.0004, 0.5948]], "relaxed_in": "r²SCAN+U (U = 2.5 eV on Fe)", "starting_structure": "a calculated one from the Materials Project"}, "ground_state": {"method": "r²SCAN+U", "program": "dft", "energy_above_hull_meV_per_atom": 10, "magnetic_order": "ferrimagnetic"}, "notes_on_the_results": {"notes": ["Every transition is moved up by 1.06 eV, which makes the least direct gap 3.85 eV, as in HSE06. The band gap in HSE06 is 3.64 eV, and without a phonon or the flip of a spin nothing is absorbed between the two.", "The transition across r²SCAN+U's least direct gap, at Γ, is weak: its Kane energy 2|p|²/m is 0.04 eV, as a mean over polarisations (0.00 along a, 0.13 along b and 0.00 along c). That is summed over the 2 transitions within about 0.03 eV of the lowest. The first transition at that point whose mean Kane energy is 1 eV or more lies 1.11 eV higher.", "Some polarisation reaches 1 per μm at 3.88 eV, and at 3.97 eV all of them do, a spread of 0.08 eV. By axis, it is first reached at 3.96 eV along a, 3.88 eV along b and 3.97 eV along c.", "Up to 11 eV, the mean ε₂, smoothed, has peaks of 4.3 at 5.4 eV and 4.0 at 6.7 eV.", "The remaining notes are on the crystal's structure and ground state.", "Its opposed Fe moments are equal, as in an antiferromagnet, and it counts as ferrimagnetic only because no symmetry relates their sites."]}, "run_times": {"this_property": ["HSE06 single point with band energies (40 atoms, 16 k-points, bands at 1 k-point, spin-polarised): 3.1 min on 16 vCPUs (AMD EPYC).", "r²SCAN+U single point with independent-particle optics, 2 runs (40 atoms, 90 k-points, spin-polarised): 2.4 min (1 k-point for the optics, 97 empty bands) and 47 min (140 empty bands) on 16 vCPUs (AMD EPYC).", "Together these used 14 vCPU-hours."]}}